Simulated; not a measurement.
{"material": "amorphous Ta₅₈Ti₃₅Nb₇ oxide", "family": "optical oxide films and glasses", "design": {"base": "Ta", "second": "Ti", "second_percent": 35, "third": "Nb", "third_percent": 7, "fourth": null, "fourth_percent": 0}, "nominal_atomic_percent": {"Nb": 2.11, "O": 69.92, "Ta": 17.44, "Ti": 10.53}, "method": "One cell of this glass, which learned potentials quenched from the melt and DFT then relaxed. One cell's values scatter about the glass's. Springs kept the hot anions from pairing. So fast a quench leaves more disorder than a real glass has, and the composition may really crystallise or unmix. VASP then calculated the cells in r²SCAN+rVV10 at one k-point, without spin. A cell counts as relaxed if no force is over 0.15 eV/Å. A learned potential proposes how the ions follow a strain or a field, and directions in which it slides are pinned. That can leave one cell's modulus a fifth too high. The moduli are Voigt's averages, an upper bound. Neighbours are counted within 1.32 times the cation's usual distance to its three nearest anions, and their means are over the cations. The mean bond length averages each kind of bond's median. The formation energy is from the elements' crystals and molecules, whose runs had their own cutoff and k-meshes, with no correction. The electrons' responses are plain r²SCAN's. The spectrum is of independent electrons on a finer mesh, with the empty bands raised by HSE06's shift. Tauc's line is fitted where α is 30,000 to 200,000 per cm, and no gap is given where it ends well below the cells' lowest transitions. The index is at 633 nm, from ε∞ in a finite field, with that spectrum's dispersion.", "check_against_measurements": {"summary": "Against measurements on dense films and bulk glasses of oxides and oxynitrides, this method's mean error, and its root-mean-square error in a change, were: density 1% low and 5% (45 cases); Young's modulus 18% low and 21% (29 cases); index 1% high and 3% (34 cases); dielectric constant κ 3% low and 37% (76 cases); Tauc gap 13% low and 23% (31 cases, and 1 with no value). Over amorphous materials of all sorts, they were 1% high and 2% for 50 bond lengths, and 1% high and 13% for 53 coordination numbers. No formation energy or thermal conductivity was compared.", "properties": {"density": {"bar": "met", "least_change_taken_as_resolved": "12%"}, "Young's modulus": {"bar": "missed, with an error in a change of 21% (23% among films), against a bar of 11% and 64% for predicting no change", "least_change_taken_as_resolved": "26%"}, "refractive index": {"bar": "missed, with an error in a change of 4.1% among films, against a bar of 3.5% and 19% for predicting no change", "least_change_taken_as_resolved": "7%"}, "dielectric constant κ": {"bar": "missed, with an error in a change of 37% (45% among films), against a bar of 15% and 90% for predicting no change", "least_change_taken_as_resolved": "57%"}, "Tauc gap": {"bar": "missed, with an error in a change of 23%, against a bar of 9% and 39% for predicting no change", "least_change_taken_as_resolved": "26%"}, "mean bond length": {"bar": "missed, with an error in a change of 2.7% among films, against a bar of 2% and 22% for predicting no change", "least_change_taken_as_resolved": "4%"}, "mean coordination number": {"bar": "missed, with an error in a change of 13% (15% among films), against a bar of 10% and 69% for predicting no change", "least_change_taken_as_resolved": "17%"}}}, "atoms_in_the_cell": {"Nb": 2, "O": 72, "Ta": 18, "Ti": 11}, "density_g_per_cm3": 6.586, "youngs_modulus_gpa": 103.591, "mean_coordination": 5.71, "mean_bond_length_angstrom": 1.968, "formation_energy_ev_per_atom": -3.092, "static_dielectric_constant": 23.365, "refractive_index": 2.26, "tauc_gap_ev": 4.244, "bulk_modulus_gpa": 79.208, "shear_modulus_gpa": 40.401, "electronic_dielectric_constant": 4.857, "hse06_gap_between_levels_at_gamma_ev": 4.082, "failures": [], "structure_from_the_learned_potential": {"cubic_cell_side_angstrom": 10.941, "positions_angstrom": {"Nb": [[9.665, 6.417, 4.335], [3.814, 3.692, 10.046]], "O": [[8.88, 5.083, 3.106], [1.104, 1.359, 3.972], [2.779, 0.635, 1.034], [2.693, 5.407, 1.954], [9.087, 3.904, 7.316], [8.592, 9.646, 6.211], [8.436, 0.244, 8.487], [1.519, 7.888, 9.37], [4.524, 8.889, 2.938], [6.589, 3.84, 1.588], [10.379, 9.153, 8.438], [7.625, 8.17, 9.986], [9.301, 5.093, 10.86], [4.852, 0.859, 5.275], [0.856, 4.878, 7.907], [5.486, 5.395, 6.015], [10.79, 8.133, 4.58], [3.47, 6.688, 7.355], [5.113, 7.415, 9.338], [9.843, 2.725, 9.549], [1.729, 9.055, 3.26], [0.003, 6.638, 2.628], [7.164, 2.008, 10.007], [3.533, 0.11, 3.406], [8.526, 0.041, 0.605], [6.651, 0.999, 2.177], [7.824, 7.497, 3.934], [2.084, 10.52, 9.718], [2.274, 3.063, 10.917], [10.909, 2.161, 6.513], [4.39, 9.664, 0.49], [9.795, 2.918, 4.299], [2.262, 3.607, 4.126], [4.846, 2.135, 0.077], [10.349, 8.043, 0.231], [9.457, 9.185, 2.52], [4.512, 2.8, 3.208], [6.853, 9.973, 3.9], [5.589, 7.973, 4.808], [4.028, 1.934, 8.756], [9.228, 7.263, 6.232], [4.223, 3.252, 5.675], [3.311, 9.21, 5.497], [1.01, 9.694, 1.031], [0.164, 10.408, 5.855], [2.388, 6.561, 4.398], [5.939, 10.331, 9.632], [1.064, 7.69, 6.775], [6.918, 7.196, 7.091], [2.682, 1.386, 6.178], [4.496, 4.445, 8.374], [8.458, 1.388, 5.899], [2.684, 7.892, 1.042], [9.496, 6.512, 8.758], [4.673, 4.765, 0.229], [5.596, 5.787, 3.299], [0.31, 1.493, 1.138], [10.704, 0.274, 10.01], [9.444, 0.643, 3.374], [2.661, 5.638, 9.892], [5.203, 7.214, 1.056], [6.874, 9.01, 1.501], [0.309, 3.943, 2.311], [0.083, 5.332, 4.869], [6.962, 5.241, 8.556], [6.148, 9.838, 6.316], [8.959, 2.773, 1.309], [7.774, 6.548, 1.204], [1.339, 2.143, 8.831], [8.358, 5.249, 5.502], [6.865, 3.335, 4.649], [6.092, 1.313, 7.567]], "Ta": [[8.27, 4.627, 1.45], [4.844, 9.931, 4.666], [7.955, 10.446, 2.383], [1.454, 5.075, 3.336], [5.298, 6.074, 7.802], [1.54, 1.285, 10.678], [10.375, 8.823, 6.624], [10.506, 1.047, 4.979], [3.104, 1.839, 4.374], [0.012, 3.163, 8.078], [6.081, 7.563, 2.866], [0.606, 9.436, 10.04], [3.012, 9.798, 1.757], [5.827, 8.641, 10.619], [1.897, 6.454, 8.27], [8.383, 5.752, 7.452], [8.866, 1.157, 10.068], [8.931, 6.983, 10.607]], "Ti": [[0.12, 8.47, 2.323], [7.25, 8.34, 5.626], [8.503, 3.324, 5.452], [5.651, 1.155, 9.481], [4.333, 1.901, 6.866], [7.496, 0.197, 6.908], [5.394, 4.351, 4.54], [5.599, 2.356, 1.775], [1.9, 8.135, 4.926], [10.344, 2.388, 2.365], [3.477, 6.365, 0.644]]}}, "structure_relaxed_by_dft": {"cubic_cell_side_angstrom": 10.89, "positions_angstrom": {"Nb": [[9.596, 6.382, 4.297], [3.79, 3.679, 9.984]], "O": [[8.82, 5.028, 3.057], [1.098, 1.331, 3.922], [2.785, 0.696, 1.069], [2.688, 5.345, 1.926], [9.069, 3.861, 7.247], [8.543, 9.605, 6.218], [8.421, 0.351, 8.482], [1.568, 7.882, 9.311], [4.476, 8.847, 2.961], [6.537, 3.78, 1.629], [10.35, 9.113, 8.403], [7.615, 8.14, 9.923], [9.33, 5.072, 10.81], [4.815, 0.894, 5.284], [0.882, 4.853, 7.826], [5.498, 5.36, 5.982], [10.743, 8.076, 4.568], [3.479, 6.651, 7.28], [5.092, 7.358, 9.298], [9.853, 2.772, 9.509], [1.718, 9.018, 3.265], [0.013, 6.587, 2.611], [7.133, 2.042, 9.993], [3.53, 0.115, 3.412], [8.491, 0.01, 0.615], [6.595, 0.952, 2.173], [7.768, 7.447, 3.934], [2.123, 10.478, 9.69], [2.245, 3.086, 10.873], [0.007, 2.139, 6.434], [4.376, 9.633, 0.503], [9.732, 2.873, 4.236], [2.191, 3.597, 4.133], [4.812, 2.142, 0.084], [10.361, 8.005, 0.229], [9.412, 9.084, 2.509], [4.453, 2.798, 3.21], [6.804, 9.886, 3.908], [5.532, 7.927, 4.834], [3.977, 1.884, 8.76], [9.174, 7.212, 6.191], [4.158, 3.282, 5.643], [3.278, 9.182, 5.524], [1.017, 9.716, 1.049], [0.196, 10.335, 5.817], [2.392, 6.514, 4.354], [5.933, 10.279, 9.583], [1.065, 7.639, 6.738], [6.884, 7.16, 7.087], [2.65, 1.406, 6.199], [4.463, 4.356, 8.27], [8.438, 1.366, 5.871], [2.626, 7.859, 1.063], [9.495, 6.477, 8.683], [4.694, 4.771, 0.172], [5.536, 5.762, 3.277], [0.302, 1.472, 1.123], [10.672, 0.287, 9.944], [9.371, 0.614, 3.334], [2.65, 5.611, 9.83], [5.149, 7.192, 1.053], [6.834, 8.936, 1.504], [0.281, 3.929, 2.242], [0.041, 5.27, 4.847], [6.938, 5.183, 8.529], [6.104, 9.804, 6.333], [8.901, 2.71, 1.174], [7.711, 6.479, 1.128], [1.38, 2.134, 8.761], [8.272, 5.221, 5.455], [6.808, 3.279, 4.614], [6.062, 1.367, 7.556]], "Ta": [[8.208, 4.597, 1.398], [4.808, 9.903, 4.696], [7.928, 10.39, 2.398], [1.42, 5.059, 3.296], [5.278, 6.027, 7.769], [1.559, 1.286, 10.612], [10.314, 8.778, 6.589], [10.454, 1.017, 4.949], [3.062, 1.847, 4.379], [0.045, 3.147, 8.006], [6.014, 7.549, 2.876], [0.622, 9.399, 9.993], [3.0, 9.784, 1.764], [5.817, 8.592, 10.578], [1.901, 6.437, 8.202], [8.35, 5.7, 7.405], [8.855, 1.247, 10.121], [8.933, 6.949, 10.523]], "Ti": [[0.147, 8.433, 2.288], [7.202, 8.304, 5.625], [8.445, 3.297, 5.395], [5.631, 1.155, 9.455], [4.29, 1.954, 6.872], [7.47, 0.225, 6.935], [5.348, 4.328, 4.504], [5.532, 2.314, 1.788], [1.904, 8.082, 4.916], [10.273, 2.381, 2.315], [3.442, 6.344, 0.628]]}}, "run_times": ["melt and quench on the learned potential PET-MAD-S 1.6 (with VASP's single points, to correct its pressure), 6 runs (100 to 103 atoms): 5,015 to 8,744 s each on 4 vCPUs (AMD EPYC, Intel Xeon).", "r²SCAN+rVV10 relaxation in VASP, 6 runs (100 to 103 atoms): 326 to 3,262 s each on 16 vCPUs (AMD EPYC, Intel Xeon).", "r²SCAN response to a field in VASP, 4 runs (100 to 103 atoms): 2,190 to 3,337 s each on 16 vCPUs (AMD EPYC).", "r²SCAN response to a field in VASP (again, by damped steps, as the Born charges had missed their sum rule), 2 runs (103 atoms): 3,954 to 5,090 s each on 16 vCPUs (AMD EPYC).", "r²SCAN+rVV10 force constants in VASP, 4 runs (100 to 103 atoms): 687 to 1,165 s each on 16 vCPUs (AMD EPYC, Intel Xeon).", "r²SCAN+rVV10 elastic constants in VASP, with no result, 2 runs: 1,824 to 1,951 s each on 16 vCPUs (AMD EPYC, Intel Xeon).", "HSE06 levels in VASP, 4 runs (100 to 103 atoms): 194 to 401 s each on 16 vCPUs (AMD EPYC, Intel Xeon).", "r²SCAN optical spectrum in VASP, 4 runs (100 to 103 atoms): 783 to 1,024 s each on 16 vCPUs (AMD EPYC, Intel Xeon).", "r²SCAN+rVV10 elastic constants in VASP, 4 runs (100 to 103 atoms): 1,334 to 1,736 s each on 16 vCPUs (AMD EPYC)."]}